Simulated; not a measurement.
{"formula": "Ca4LaPd2", "space_group": "P2_1/m", "property": "relaxed structure and formation energy", "method": {"name": "r²SCAN", "program": "dft", "known_error": "On alloys and other crystals with few anions or none in our tests, it missed measured formation enthalpies by 0.05 eV per atom and volumes by 1.5% on average. Its competing phases and elements may have used any of our builds. Put on one zero, their energies agreed within 0.13 meV per atom in nine of ten, but about one magnetic run in fifty ended in another state."}, "notes": ["DFT took every step of the relaxation. No distortion of lower symmetry was looked for, except any that an order of spins or orbitals brings, so the crystal may be unstable against one.", "The hull is built from a list of measured and predicted phases of these elements, in the same method. Most of those were relaxed by a learned potential and then loosely by DFT, which in a few left the potential's cell as it was.", "In our tests the cohesive energies of 22 transition metals missed by 0.4 eV per atom on average, and a compound carries its elements' errors in proportion.", "The states at the Fermi level are averaged over about 0.1 eV.", "A label such as Ca1 counts that element's sites, in the structure's order.", "The formation energy is relative to fcc Ca, double hcp La and fcc Pd (ferromagnetic in r²SCAN, unlike the real metal; the moments lower that metal by about 10 meV per Pd atom).", "Our list of phases has no other structure of this formula, so none was compared."], "caution": "Some of these results are doubtful; see the notes after them.", "structure": {"cell": {"a": 8.182, "b": 6.609, "c": 8.417, "beta": 112.46}, "sites": [["Ca", "2e", 0.1081, 0.25, 0.4783], ["Ca", "2e", 0.8422, 0.25, 0.7699], ["Ca", "4f", 0.2657, 0.5008, 0.9162], ["La", "2e", 0.4755, 0.25, 0.351], ["Pd", "2e", 0.1026, 0.25, 0.1303], ["Pd", "2e", 0.4763, 0.25, 0.7389]], "relaxed_in": "r²SCAN", "before_relaxation": {"source": "a calculated one from the Alexandria database", "space_group": "P2_1/m", "cell": {"a": 8.21, "b": 6.569, "c": 8.438, "beta": 112.22}, "sites": [["Ca", "2e", 0.1087, 0.25, 0.4796], ["Ca", "2e", 0.8433, 0.25, 0.7667], ["Ca", "4f", 0.2654, 0.5011, 0.9166], ["La", "2e", 0.4776, 0.25, 0.3505], ["Pd", "2e", 0.1018, 0.25, 0.1307], ["Pd", "2e", 0.4771, 0.25, 0.7374]]}}, "values": {"formation_energy_eV_per_atom": -0.39, "energy_above_hull_meV_per_atom": 99, "cohesive_energy_eV_per_atom": 3.31, "band_gap_eV": 0.0, "states_at_fermi_level_per_eV_per_atom": 0.84, "unenhanced_sommerfeld_coefficient_mJ_per_K2_per_mol_of_atoms": 1.98, "density_g_per_cm3": 4.04, "volume_Å3_per_atom": 30.04, "magnetic_order": "none", "dimensions_of_bonding": 3, "is_polar": false, "nearest_neighbours_Å": {"Ca–Pd": 2.9, "La–Pd": 2.9}, "neighbours": {"Ca1": "2 Pd at 2.91 and 2.97 Å (111° apart), 1 La at 3.56 Å and 9 Ca at 3.79 to 4.01 Å", "Ca2": "4 Pd (1 at 2.90, 1 at 2.97 and 2 at 3.40 Å, the nearest two 114° apart), 4 Ca (2 at 3.50 and 2 at 3.61 Å) and 1 La at 3.65 Å", "Ca3": "4 Pd at 3.10 to 3.32 Å, 7 Ca at 3.29 to 3.92 Å and 2 La at 3.78 and 3.99 Å", "La": "4 Pd (1 at 2.90, 1 at 3.26 and 2 at 3.45 Å) and 8 Ca at 3.56 to 4.09 Å", "Pd1": "1 La at 2.90 Å and 8 Ca at 2.91 to 3.40 Å", "Pd2": "6 Ca at 2.90 to 3.30 Å and 3 La (1 at 3.26 and 2 at 3.45 Å)"}, "shortest_distances_of_other_pairs_Å": {"Pd–Pd": 3.97}, "lowest_mixture_of_other_formulas": [{"formula": "Ca5Pd2", "space_group": "C2/c", "share_of_atoms": 0.714, "formation_energy_eV_per_atom": -0.484, "structure_is_from": "the Materials Project"}, {"formula": "La7Pd3", "space_group": "P6_3mc", "share_of_atoms": 0.204, "formation_energy_eV_per_atom": -0.534, "structure_is_from": "the Materials Project"}, {"formula": "Ca3Pd", "space_group": "Pnma", "share_of_atoms": 0.082, "formation_energy_eV_per_atom": -0.424, "structure_is_from": "the Materials Project"}], "energy_above_that_mixture_meV_per_atom": 99, "lower_form_from_a_second_start": {"space_group": "P2_1/m", "cell": {"a": 7.963, "b": 6.562, "c": 9.058, "beta": 115.19}, "sites": [["Ca", "2e", 0.1335, 0.25, 0.4864], ["Ca", "2e", 0.815, 0.25, 0.7623], ["Ca", "4f", 0.2491, 0.5021, 0.9173], ["La", "2e", 0.4933, 0.25, 0.326], ["Pd", "2e", 0.1106, 0.25, 0.1352], ["Pd", "2e", 0.4755, 0.25, 0.7975]]}}, "notes_on_the_results": {"notes": ["Started from a learned potential's guess instead, DFT relaxes the crystal into another form, with space group P2_1/m and 30.59 Å³ per atom, which is 6 meV per atom lower, and which the energy above the hull doesn't count. That form is antiferromagnetic, with moments of up to 0.14 μB within atomic spheres.", "Neighbours in that form: Ca1 has 2 Pd at 2.97 and 3.11 Å (127° apart) and 1 La at 3.72 Å. Ca2 has 4 Pd (1 at 2.85, 1 at 3.19 and 2 at 3.39 Å), 4 Ca (2 at 3.54 and 2 at 3.55 Å) and 1 La at 3.68 Å. Ca3 has 4 Pd at 2.97 to 3.15 Å, 5 Ca at 3.25 to 3.62 Å and 1 La at 3.75 Å. La has 3 Pd (1 at 2.79 and 2 at 3.51 Å) and 4 Ca (1 at 3.68, 1 at 3.72 and 2 at 3.75 Å). Pd1 has 1 La at 2.79 Å and 8 Ca at 3.11 to 3.39 Å. Pd2 has 6 Ca (1 at 2.85, 3 at 2.97 and 2 at 3.05 Å) and 2 La at 3.51 Å.", "The other values and the later notes are of the crystal, and not of that form.", "No lower state came from starting with parallel spins."]}, "run_times": {"relaxation_and_ground_state": ["The learned potential PET-MAD, first guess at the structure, which DFT may not use (14 atoms): 10 s on 4 vCPUs (AMD EPYC).", "r²SCAN single point, 4 runs (14 atoms): from 30 s (90 k-points, light settings) to 94 s (24 k-points, spin-polarised) on 4 vCPUs (Intel Xeon), summing to 4.0 min.", "r²SCAN single point, 17 runs: from 15 s (14 atoms, 216 k-points) to 5.2 min (28 atoms, 48 k-points, spin-polarised, light settings) on 16 vCPUs, summing to 26 min.", "r²SCAN relaxation, 4 runs (14 atoms): from 11 s (36 k-points, 3 steps) to 2.0 min (100 k-points, spin-polarised, 7 steps) on 16 vCPUs (Intel Xeon), summing to 3.2 min.", "r²SCAN single point with band energies (14 atoms, 96 k-points, bands at 186 k-points): 34 s on 16 vCPUs (Intel Xeon).", "Together these used 8.3 vCPU-hours."]}}